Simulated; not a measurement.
{"formula": "CdO", "space_group": "P6_3mc", "property": "band gap", "method": {"name": "HSE06, without phonons or spin–orbit coupling, but for the values that name the coupling", "program": "dft", "known_error": "In our tests on 31 oxides and halides of Zn, Cd, Ga, In, Ge, Sn or Sb, HSE06's gap was nearly always narrower than the measured one, by 0.55 eV on average."}, "notes": ["The change that spin–orbit coupling makes to the gap is from HSE06 made self-consistent with it."], "caution": "The crystal's structure or ground state is in some doubt; see the notes after the results.", "structure": {"cell": {"a": 3.651, "c": 5.63}, "sites": [["Cd", "2b", "1/3", "2/3", 0], ["O", "2b", "1/3", "2/3", 0.3943]], "relaxed_in": "r²SCAN", "starting_structure": "a calculated one from the Alexandria database"}, "values": {"band_gap_eV": 1.11, "gap_type": "direct", "valence_top_at": "Γ", "conduction_bottom_at": "Γ", "least_direct_gap_eV": 1.11, "band_gap_with_spin_orbit_eV": 1.09, "least_direct_gap_with_spin_orbit_eV": 1.09}, "measured": ["Measured on CdO (Fm-3m): band gap 0.8 eV.", "Measured on CdO (Fm-3m): optical gap 2.5 eV.", "Measured on CdO (Fm-3m): smallest direct gap 2.22 eV (polycrystal, optical, degenerate n-type, annealed at 800 C, Burstein shifted, photocurrent spectroscopy).", "Measured on CdO (cubic, Fm-3m): smallest direct gap 2.27 eV.", "Measured on CdO (rocksalt, Fm-3m): smallest direct gap 2.3 eV (optical band gap)."], "ground_state": {"method": "r²SCAN", "program": "dft", "energy_above_hull_meV_per_atom": 78, "band_gap_eV": 0.18, "magnetic_order": "none"}, "notes_on_the_results": {"notes": ["The remaining notes are on the crystal's structure and ground state.", "Started from a learned potential's guess instead, DFT relaxes the crystal into another form, with space group P6_3/mmc and 15.32 Å³ per atom, which is 30 meV per atom lower.", "The crystal lies 78 meV per atom above another structure of this formula, a measured one (COD 9006671) in space group Fm-3m."]}, "run_times": {"this_property": ["HSE06 single point with band energies (4 atoms, 320 k-points, bands at 1 k-point): 10 s on 16 vCPUs (AMD EPYC).", "r²SCAN+SOC single point with band energies (4 atoms, 245 k-points, with a search for the band edges over many further k-points): 8 s on 4 vCPUs (AMD EPYC).", "HSE06+SOC single point (4 atoms, 320 k-points): 40 s on 16 vCPUs (AMD EPYC).", "Together these used 14 vCPU-minutes."]}}